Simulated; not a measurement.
{"formula": "Sr3Te2S", "space_group": "I4/mmm", "property": "band gap", "method": {"name": "HSE06, without phonons or spin–orbit coupling, but for the values that name the coupling", "program": "dft", "known_error": "In our tests on 150 semiconductors to which it gave 1 to 4 eV, HSE06 missed the measured gap by 0.3 eV on average, and was up to about 1 eV too narrow in ionic ones."}, "notes": ["The change that spin–orbit coupling makes to the gap is from HSE06 made self-consistent with it.", "In our tests on 16 gaps under 4 eV, HSE06 with the coupling was 0.2 eV narrower than measured on average, and it can be 1 eV narrower in an ionic crystal.", "Coordinates of k are in the reciprocal axes of the conventional cell."], "structure": {"cell": {"a": 4.589, "c": 19.305}, "sites": [["Sr", "2a", 0, 0, 0], ["Sr", "4e", 0, 0, 0.3433], ["Te", "4e", 0, 0, 0.168], ["S", "2b", 0, 0, 0.5]], "relaxed_in": "r²SCAN+rVV10", "starting_structure": "a calculated one from the Alexandria database"}, "values": {"band_gap_eV": 2.5, "gap_type": "indirect", "valence_top_at": "Γ", "conduction_bottom_at": "zone-boundary point k = (0, 0, 1)", "least_direct_gap_eV": 2.64, "least_direct_gap_at": "zone-boundary point k = (0, 0, 1)", "band_gap_with_spin_orbit_eV": 2.21, "least_direct_gap_with_spin_orbit_eV": 2.35}, "ground_state": {"method": "r²SCAN+rVV10", "program": "dft", "energy_above_hull_meV_per_atom": 64, "band_gap_eV": 2.1, "band_gap_with_spin_orbit_eV": 1.84, "magnetic_order": "none"}, "run_times": {"this_property": ["HSE06 single point with band energies, 2 runs (6 atoms): 7 s (25 k-points, bands at 1 k-point) and 13 s (75 k-points, bands at 4 k-points) on 16 vCPUs (AMD EPYC).", "HSE06+SOC single point with band energies (6 atoms, 25 k-points, bands at 1 k-point): 25 s on 16 vCPUs (AMD EPYC).", "Together these used 12 vCPU-minutes."]}}